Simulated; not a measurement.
{"formula": "Ba4RhO2", "space_group": "Cmcm", "property": "Bader charges", "method": {"name": "r²SCAN+rVV10, with Bader's analysis of the density", "program": "our DFT code", "known_error": "In our tests on over 100 crystals, our DFT code's and VASP's mean charges of an element differed by 0.01 e in the median, and by about 0.3 e at most, in perchlorates, where our DFT code's match a calculation with all the electrons."}, "notes": ["Sites are numbered by element in the order of the structure's list, and are given only where an element's atoms differ by 0.05 e or more.", "A Bader charge is not an oxidation state: in a salt it's usually smaller, and in an alloy it also counts how the atoms share the space.", "Our own script averages the atoms' charges, and gives any maximum of the density on a bond between two like atoms of a non-metal or metalloid to those atoms.", "Electrons between the atoms, as in an electride, count as an atom's unless the density has a maximum there."], "values": {"mean_charges_e": {"Ba": 1.16, "Rh": -1.73, "O": -1.46}, "charges_of_unlike_sites_e": {"Ba1": 1.32, "Ba2": 0.96, "Ba3": 1.19}, "mean_basin_volumes_Å3": {"Ba": 27.7, "Rh": 35.3, "O": 17.2}}, "structure": {"cell": {"a": 4.1, "b": 13.259, "c": 13.271}, "sites": [["Ba", "4a", 0, 0, 0], ["Ba", "4c", 0, 0.4358, 0.25], ["Ba", "8f", 0, 0.2756, 0.6124], ["Rh", "4c", 0, 0.1011, 0.25], ["O", "8f", 0, 0.3692, 0.054]], "relaxed_in": "r²SCAN+rVV10", "starting_structure": "a calculated one from the Alexandria database"}, "ground_state": {"method": "r²SCAN+rVV10", "program": "our DFT code", "energy_above_hull_meV_per_atom": 92, "magnetic_order": "none"}, "run_times": {"this_property": ["Our DFT code, r²SCAN+rVV10 single point with Bader charges (14 atoms, 288 k-points): 26 s on 16 vCPUs (Intel Xeon)."]}}